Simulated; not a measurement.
{"formula": "La2U2Se9", "space_group": "Pmma", "property": "orbital make-up of the electronic states", "method": {"name": "r²SCAN+rVV10, with Löwdin's projections of the states", "program": "our DFT code", "known_error": "In our tests on 61 crystals, our DFT code and VASP agreed within 0.05 eV on a centre and 1 point on a share nine times in ten, but another choice of orbitals often changes a share by 10 to 60% of itself, and typically moves a centre by 0.1 eV, or by 0.3 for an early metal's d and 0.7 for a metal's p."}, "notes": ["Our DFT code projects the states on free atoms' orbitals, made orthogonal by Löwdin's method, and our own script averages over energy, so counts and shares are approximate.", "A shell's centre is the mean energy of the middle 80% of its filled states, over all its element's atoms, and its marks are the means around their 10% and 90% points. Its count includes its share of the bonds, so a formally empty shell has one too.", "Energies are from the Fermi level, and states are counted down to −12 eV, or −17 for La 5d, U 6d and Se 4p. A shell may have gaps between its marks, so its centre is a mean and needn't be a level. Weight in a distant band can pull a mark far out, and the centre too.", "In reality the 5f states of U are much changed by spin–orbit coupling and by correlation, which are left out, so their figures are only a rough guide.", "Densities of states are of both spins, and are converged to about 5%, except beside narrow peaks and in dips. Those at the Fermi level are averaged over about 0.1 eV, so beside a steep edge they take in its tail.", "The rest of the states lies in shells that aren't named, such as most elements' outer s, or in no orbital, as between the atoms. Most metals' empty p shells aren't projected on, so their neighbours' counts and shares take in part of that weight.", "The d shells of La and U are wide enough to take in part of the neighbours' states, so their weight in the filled states and at the Fermi level can be too high.", "The f shell of La is empty in the free atom, so its count is mixed in from other states, and its weight in the filled states and at the Fermi level depends much on the projection.", "These states are calculated without spin–orbit coupling, which would split Se 4p.", "The remaining notes are on the crystal's structure and ground state.", "A partly filled 5f shell has several states in r²SCAN, and a calculation can end in one that is up to 0.1 eV per atom above the lowest, with another gap and another ranking of the magnetic orders.", "The ground state's moments on uranium are the spins alone, without the orbital moments that spin–orbit coupling brings. The real moments on uranium, and their order, may be quite different, or they may vanish.", "r²SCAN puts the filled 5f levels of uranium too high and the empty ones too low, which can close a gap, and then makes its magnetic order unreliable.", "r²SCAN+rVV10 can give a metal moments that are too large, or that the real one lacks, and can choose the wrong order."], "caution": "The crystal's structure or ground state is in some doubt; see the notes after the results.", "values": {"filled_shells": {"La 5d": {"electrons_per_atom": 1.8, "centre_eV": null, "lower_mark_eV": null, "upper_mark_eV": -1.4}, "La 4f": {"electrons_per_atom": 0.2, "centre_eV": -1.86, "lower_mark_eV": -3.8, "upper_mark_eV": -0.8}, "U 6d": {"electrons_per_atom": 2.5, "centre_eV": null, "lower_mark_eV": null, "upper_mark_eV": -1.7}, "U 5f": {"electrons_per_atom": 2.8, "centre_eV": -0.95, "lower_mark_eV": -2.7, "upper_mark_eV": -0.3}, "Se 4p": {"electrons_per_atom": 4.3, "centre_eV": -2.91, "lower_mark_eV": -5.1, "upper_mark_eV": -1.2}}, "states_at_the_fermi_level_per_eV_per_atom": 0.2, "mean_states_per_eV_per_atom_in_ranges_from_the_fermi_level": {"−1.5 to 0 eV": 0.59, "−0.3 to 0 eV": 0.28, "0 to 0.3 eV": 0.26, "0 to 1.5 eV": 0.63}, "shares_at_the_fermi_level_percent": {"U 5f": 51, "Se 4p": 38, "U 6d": 3, "La 5d": 2, "La 4f": 1, "the rest": 4}, "states_at_the_fermi_level_per_eV_per_atom_of_its_element": {"La 5d": 0.025, "La 4f": 0.018, "U 6d": 0.043, "U 5f": 0.66, "Se 4p": 0.11}}, "structure": {"cell": {"a": 10.856, "b": 5.549, "c": 10.648}, "sites": [["La", "2e", 0.25, 0, 0.0707], ["La", "2e", 0.25, 0, 0.523], ["U", "4j", 0.0072, 0.5, 0.7512], ["Se", "2f", 0.25, 0.5, 0.1842], ["Se", "4g", 0, 0.2527, 0], ["Se", "4i", 0.0544, 0, 0.3089], ["Se", "4j", 0.1236, 0.5, 0.5], ["Se", "4k", 0.25, 0.2512, 0.786]], "relaxed_in": "r²SCAN+rVV10", "starting_structure": "a measured one from the Crystallography Open Database"}, "ground_state": {"method": "r²SCAN+rVV10", "program": "our DFT code", "energy_above_hull_meV_per_atom": 4, "magnetic_order": "ferromagnetic", "kind_of_order_is_decided_in_this_method": false}, "notes_on_the_results": {"notes": ["Part of La 5d lies far down, among the s bands, which pull its lower mark down to −11.8 eV, and can pull its centre too, which comes out at −3.71 eV, so neither is given as a value.", "Part of U 6d lies far down, among the s bands, which pull its lower mark down to −12.9 eV, and can pull its centre too, which comes out at −4.70 eV, so neither is given as a value.", "Within 1.5 eV of the Fermi level the density of states, per eV and atom and averaged over about 0.1 eV, is highest (1.56) at +1.45 eV. Within 1.5 eV of the Fermi level it is lowest (0.20) at the Fermi level.", "The remaining notes are on the crystal's structure and ground state.", "The magnetic order is undecided, since the runs disagree on how the lowest states rank.", "The magnetic order is in doubt, since the runs that ranked the orders may have filled the orbitals differently.", "Spin–orbit coupling takes the ground state's density of states at the Fermi level from 0.20 to 0.26 per eV per atom."]}, "run_times": {"this_property": ["Our DFT code, r²SCAN+rVV10 single point with density of states, with its SCF unconverged (26 atoms, 112 k-points, 504-point k-mesh for the density of states, spin-polarised): 11 min on 16 vCPUs (AMD EPYC).", "Our DFT code, r²SCAN+rVV10 single point with density of states (26 atoms, 112 k-points, 504-point k-mesh for the density of states, spin-polarised): 26 min on 32 vCPUs (Intel Xeon).", "Together these used 17 vCPU-hours."]}}